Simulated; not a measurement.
{"formula": "Li3Rh2PaS6", "space_group": "C2/m", "property": "magnetic ground state among collinear orders", "method": {"name": "r²SCAN", "program": "dft", "known_error": "On compounds of Ce, Yb and the actinides in our tests, it told rightly whether a magnet has a net moment or is an antiferromagnet in 29 of 41, and gave moments to 30 of 43 that have no magnetic order. Its competing phases and elements may have used any of our builds. Put on one zero, their energies agreed within 0.13 meV per atom in nine of ten, but about one magnetic run in fifty ended in another state."}, "notes": ["The moments are spins alone, and a site's is that within a sphere whose radius is about 0.4 of its atom's shortest bond.", "The values with spin–orbit coupling rest on a further run, with no atom moved and the spins started along c. All the others leave it out.", "The polarisation is averaged over about 0.1 eV.", "Few compounds of Pa have been made, so a missing competing phase is likelier than usual.", "A partly filled 5f shell has several states in r²SCAN, and a calculation can end in one that is up to 0.1 eV per atom above the lowest, with another gap and another ranking of the magnetic orders.", "The moments on protactinium are the spins alone, without the orbital moment, which opposes the spin and is usually as large or larger. The real moments on protactinium, and their order, may be quite different, or they may vanish.", "The magnetic orders were compared without spin–orbit coupling, which is strong on Rh, and can change which is lowest.", "r²SCAN can give a metal moments that are too large, or that the real one lacks, and can choose the wrong order."], "caution": "Some of these results are doubtful; see the notes after them.", "structure": {"cell": {"a": 6.173, "b": 10.68, "c": 6.558, "beta": 108.14}, "sites": [["Li", "2a", 0, 0, 0], ["Li", "4g", 0, 0.3319, 0], ["Rh", "4h", 0, 0.1665, 0.5], ["Pa", "2d", 0, 0.5, 0.5], ["S", "4i", 0.219, 0, 0.7368], ["S", "8j", 0.2418, 0.1801, 0.2654]], "relaxed_in": "r²SCAN", "starting_structure": "a calculated one from the Alexandria database"}, "values": {"magnetic_order": "ferromagnetic", "kind_of_order_is_decided_in_this_method": false, "net_moment_μB_per_formula_unit": 2.0, "magnetisation_T": 0.11, "site_moments_μB": {"Rh": 0.51, "Pa": 0.43}, "spin_polarisation_at_fermi_level_percent": 100, "whole_band_gap_of_the_insulating_spin_eV": 1.46, "with_spin_orbit": {"sizes_of_spin_moments_μB": {"Rh": 0.52, "Pa": 0.38}, "net_spin_moment_μB_per_formula_unit": 1.97}, "without_it_on_the_same_k_points": {"sizes_of_spin_moments_μB": {"Rh": 0.51, "Pa": 0.43}, "net_spin_moment_μB_per_formula_unit": 2.0}, "list_of_orders": [{"order": "parallel spins", "energy_meV_per_magnetic_atom": 0}, {"order": "spins opposed in none of the Rh–Rh pairs at 3.56 Å, all of the Pa–Pa pairs at 6.56 Å and all of the Rh–Rh pairs at 6.56 Å", "energy_meV_per_magnetic_atom": 4.3}, {"order": "spins opposed in 2/3 of the Rh–Rh pairs at 3.56 Å and 3/4 at 6.56 Å (0.1 μB on Pa)", "energy_meV_per_magnetic_atom": 13.1}]}, "ground_state": {"method": "r²SCAN", "program": "dft", "energy_above_hull_meV_per_atom": 68}, "notes_on_the_results": {"notes": ["By their coarse meshes of k-points, the list's energies can be several meV off.", "The magnetic order is undecided, since the lowest states are too close to rank with confidence. One of them has opposed spins and no net moment, and the values are for another.", "This is the lowest state found from 17 collinear starts. The list's distances and energies, per Rh or Pa atom, are from rougher runs with fewer k-points, on the structure relaxed from parallel spins. With the full k-points, and relaxed only where that promised a gain, the best other state lies 3.7 meV per Rh or Pa atom higher. The list leaves out further states, from +14.0 up.", "It is a half-metal, with its gap in the minority spin. r²SCAN puts the filled 5f levels of protactinium too high and the empty ones too low, which can close a gap, and then makes its magnetic order and spin polarisation unreliable."]}}